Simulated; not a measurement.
{"property": "binding energies and charge levels of a defect pair", "host": "litharge-type SnO", "formula": "SnO", "space_group": "P4/nmm", "defect": "a vacancy of O next to a vacancy of Sn", "symbol": "v_O–v_Sn", "method": "The defects' values and the gaps are calculated by DFT, and not measured. The main ones are the hybrid HSE06's, with r²SCAN's beside them where those were obtained. The program is the DFT code, a plane-wave PAW code, at 420 eV, with one mean-value k-point in each supercell. In every functional the cell is held at r²SCAN's lattice, and the host's sites and the distances between them are r²SCAN's. At each charge r²SCAN relaxed many starts in the small cell (sites, bonds made or broken, spins and random moves), and the best of those in the main cell. HSE06 then relaxed the best few at the charges that might be stable, with further starts where a carrier might settle on one atom. Charged cells have Kumagai and Oba's correction (Phys. Rev. B 89, 195205), by our own code, with the static permittivity. Band edges are the perfect crystal's in the same functional, a hybrid's from a coarse mesh plus r²SCAN's change to a fine one, and they aren't shifted to the measured gap. A hybrid's band edges have the atoms where its own relaxed perfect supercell has them. As a check of the size, r²SCAN's lowest structures were relaxed again in the large cell. There is no spin–orbit coupling, dispersion term or vibrational energy. Each run's spin is collinear and fixed. Open shells with no net spin were tried only on dangling bonds in a covalent crystal, or where some moments had turned over by themselves. Holes on separate anions were mostly tried only with parallel spins, so their net spin is undecided.", "known_error": "Against 60 measured levels of pairs, most of them in Si and none a deep one in an oxide, this method's HSE06 missed by 0.09 eV on average and by at most 0.42, so close levels or spins may be in the wrong order, and 14 of the 60 came out metastable or at or beyond a band's edge. Against 18 measured binding energies HSE06 missed by 0.21 eV on average and by at most 0.74, nearly always binding too strongly. Other functionals' values weren't checked against measurements. Levels in wide-gap oxides and nitrides are probably less sure, since they move with the share of exact exchange. The large cell moved about 95% of r²SCAN's levels and bindings by 0.09 eV or less, though it tends to move a layered host's further. Searching 61 defects again, with three times the random moves, found a lower state in HSE06 for 5 of them, by 0.2 to 0.5 eV, and at 7 of 183 stable charges.", "definitions": "The two parts are nearest neighbours of their kinds of site, and an interstitial lies beside its partner or on an atom beside it. A binding energy is the separate parts' energy less the pair's, so it's positive where they attract. At a fixed charge the parts share it in the cheapest way that their counted states allow, which may leave a hole (h⁺) or an electron (e⁻) to the crystal. At a given Fermi level each has its own stable charge, and electrons come and go at that level. A neutral defect is the lowest of its neutral state and its charged ones with their carriers given to the crystal, at the band's edge or self-trapped. Each charge has the lowest sites, shape and spin that were found for it, so a level may join states on unlike sites. Levels are thermodynamic. Stable charges, structures and unlabelled values are HSE06's. A level at or just beyond an edge is of a localised state, and may lie inside the real gap, above all where HSE06's is too narrow. Another functional's values are for the same charges, from its own valence band, and may lie outside its own gap. They're left out where no such state was obtained in it, or its lowest isn't counted. A state isn't counted if a carrier has over 30% of its weight spread on the far half of the atoms, so shallow, hydrogen-like levels are missing, and such a donor or acceptor shows as charged across the gap. Nor is one in which the host breaks down at an extreme charge, by joining its anions with more holes than the parts bring or by further atoms leaving their sites, though most that have a milder charge's shape do count, as do most pairs with v_O at +2. Such states weren't searched in full. A state's energy is its cell's less the perfect cell's, with its electrons exchanged at the valence band's top and no reservoir for its atoms. Its nearest atoms are in Å from its middle. An atom's moment is the spin in its share of the cell, which can be a neighbour's dangling bond's. A small v is a vacancy.", "notes_with_values_in_HSE06_unless_they_name_another_method": [], "band_gap_eV": {"HSE06": 0.66, "r2SCAN": 0.37}, "binding_energies": {"at_fixed_charge": [{"reaction": "v_O(+2) + v_Sn(-2) → v_O–v_Sn(0)", "binding_eV": {"HSE06": 1.4, "r2SCAN": 1.43, "r2SCAN_in_the_large_cell": 1.27}}], "by_fermi_level_in_HSE06": [{"fermi_level": "the valence band's top", "reaction": "v_O(+2) + v_Sn(-2) → v_O–v_Sn(0)", "binding_eV": {"HSE06": 1.4}}, {"fermi_level": "mid-gap", "reaction": "v_O(0) + v_Sn(-2) → v_O–v_Sn(0) + 2 e⁻", "binding_eV": {"HSE06": 1.29}}, {"fermi_level": "the conduction band's bottom", "reaction": "v_O(0) + v_Sn(-2) → v_O–v_Sn(0) + 2 e⁻", "binding_eV": {"HSE06": 0.64}}], "between_neutral_defects_in_HSE06": {"binding_eV": {"HSE06": 1.95}, "with_their_carriers_in_the_crystal": ["v_Sn(-2)"]}, "further_apart_in_r2SCAN": {"charge": 0, "about": "Some pairings beyond nearest neighbours, on the nearest pair's kinds of site, each relaxed once at its spin, with no search. A negative energy means that it's bound more strongly.", "pairings": [{"sites_apart_Å": 4.24, "energy_above_the_nearest_pair_eV": {"r2SCAN": 0.75}}, {"sites_apart_Å": 4.41, "energy_above_the_nearest_pair_eV": {"r2SCAN": 0.24}}, {"sites_apart_Å": 4.41, "energy_above_the_nearest_pair_eV": {"r2SCAN": 0.27}}, {"sites_apart_Å": 4.41, "energy_above_the_nearest_pair_eV": {"r2SCAN": 0.3}}, {"sites_apart_Å": 4.41, "energy_above_the_nearest_pair_eV": {"r2SCAN": 0.37}}]}}, "stable_charges_in_HSE06": [0], "charge_transition_levels": [], "parts_alone": {"v_O": {"stable_charges_in_HSE06": [2, 0], "charge_transition_levels": [{"transition": "(+2/0)", "above_valence_band_eV": {"HSE06": 0.28, "r2SCAN": 0.05, "r2SCAN_in_the_large_cell": 0.06}, "below_conduction_band_in_HSE06_eV": 0.38}], "levels_of_metastable_charges_between": [{"transition": "(+2/+1)", "above_valence_band_eV": {"HSE06": 0.35, "r2SCAN": 0.09, "r2SCAN_in_the_large_cell": 0.12}, "below_conduction_band_in_HSE06_eV": 0.31}, {"transition": "(+1/0)", "above_valence_band_eV": {"HSE06": 0.2, "r2SCAN": 0.0, "r2SCAN_in_the_large_cell": 0.01}, "below_conduction_band_in_HSE06_eV": 0.46}]}, "v_Sn": {"stable_charges_in_HSE06": [-2], "charge_transition_levels": []}}, "states": [{"method": "HSE06", "charge": 0, "stable_for_fermi_levels_eV": [0.0, 0.66], "net_spin_μB": 0, "structure": "A 4-fold site of Sn is empty. A 4-fold site of O is empty. The two empty sites are 2.22 Å apart.", "energy_eV": {"HSE06": 6596.772}, "of_which_Kumagai_Oba_correction_eV": 0, "nearest_atoms": ["O -1.66 2.53 -0.52", "O 1.65 2.61 -0.54", "Sn -0.01 2.95 0.74", "Sn -2.08 0.83 -1.77", "Sn 2.07 0.90 -1.82", "O -2.10 -0.95 -0.65", "O 2.10 -0.87 -0.73", "O 0.09 -3.07 -0.72"], "next_state_found": {"method": "HSE06", "higher_by_eV": {"HSE06": 0.1}, "net_spin_μB": 0, "structure": "A 4-fold site of Sn is empty. A 4-fold site of O is empty. The two empty sites are 2.22 Å apart."}}, {"method": "HSE06", "charge": -1, "stable_for_fermi_levels_eV": null, "net_spin_μB": 1, "structure": "A 4-fold site of Sn is empty. A 4-fold site of O is empty. The two empty sites are 2.22 Å apart. Its largest moments, in μB, are 0.23 on Sn, 0.22 on Sn and 0.10 on Sn.", "energy_eV": {"HSE06": 6597.748}, "of_which_Kumagai_Oba_correction_eV": 0.322}, {"method": "HSE06", "charge": -2, "stable_for_fermi_levels_eV": null, "net_spin_μB": 0, "structure": "A 4-fold site of Sn is empty. A 4-fold site of O is empty. The two empty sites are 2.22 Å apart.", "energy_eV": {"HSE06": 6598.548}, "of_which_Kumagai_Oba_correction_eV": 0.807}], "search": {"charges_tried": [-2, -1, 0, 1], "r2SCAN_relaxations_in_the_small_cell": 141, "r2SCAN_relaxations_in_the_main_cell": 14, "HSE06_relaxations": 4}, "host_crystal": {"lattice": "relaxed in r²SCAN", "primitive_cell_Å": ["3.8076 0.0000 0.0000", "0.0000 3.8076 0.0000", "0.0000 0.0000 4.9395"], "atoms_Å": ["Sn 0.9519 0.9519 1.1471", "Sn 2.8557 2.8557 3.7924", "O 2.8557 0.9519 0.0000", "O 0.9519 2.8557 0.0000"], "static_permittivity_in_r2SCAN_xx_yy_zz": [20.8, 20.8, 11.6], "supercells": {"small": {"atoms": 72, "nearest_image_Å": 11.3}, "main": {"atoms": 120, "nearest_image_Å": 13, "matrix": [[-1, -2, 2], [2, 1, 2], [-2, 3, 0]], "k_point": [0.23, -0.23, -0.25]}, "large": {"atoms": 240, "nearest_image_Å": 17}}}, "run_times": ["search of many r²SCAN relaxations, four at a time, in the small cell, 7 runs (70 to 71 atoms): 693 to 1,437 s each on 16 vCPUs (AMD EPYC).", "r²SCAN relaxation, in the main cell, 20 runs: 53 to 266 s each on 8 vCPUs (AMD EPYC).", "HSE06 band edges, in the primitive cell (4 atoms): 7 s on 32 vCPUs (AMD EPYC).", "r²SCAN band edges, in the primitive cell, 2 runs (4 atoms): 6 to 8 s each on 32 vCPUs (AMD EPYC).", "HSE06 relaxation, in the main cell, 5 runs: 6 to 10 s each on one H100.", "r²SCAN relaxation, in the large cell, 2 runs: 5 to 6 s each on one H100.", "HSE06 band edges, in the primitive cell (4 atoms): 12 s on 16 vCPUs (Intel Xeon)."]}